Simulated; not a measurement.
{"step": "SiH4* → SiH3* + H*", "covered_by": "Pt*, 28 in the cell, or 17.7 a nm²", "face": "PtSi(011)", "about": "Part of a network of reactions for the thermal atomic layer deposition of PtSi on itself. The slab was cut from the crystal at rev-vdW-DF2's lattice (a = 5.657, b = 3.626, c = 5.967 Å), and is 8.2 Å thick, with its lowest 50% of atoms held and Si outermost. In rev-vdW-DF2 it had the lowest surface energy of 37 endings of 9 low-index faces that aren't polar, each in its smallest cell, at chemical potentials midway between those of the film's equilibria with its two neighbouring solids. In rev-vdW-DF2's tests of this slab with Cl, CO and an adatom, a finer k-mesh than the energies' moved an energy of adsorption by up to 0.02 eV (1.4%), and more held layers by 0.11 eV (9.7%), where the percentages are of those energies' mean size.", "method": "Plane-wave PAW DFT in our DFT code. rev-vdW-DF2 made the structures and vibrations, from starts that learned potentials proposed, and r²SCAN+rVV10, optB88-vdW and RPBE are single points on those structures. optB88-vdW is close kin to rev-vdW-DF2, so their agreement shows little. RPBE has no dispersion, so it binds large fragments too weakly, to the slab and to each other. A star marks what is adsorbed. Energies are electronic, with no zero-point energy unless they say so. PET-MAD ran with D3 dispersion. The slab is Pt48Si48, with its lowest 48 atoms held, in a cell of 1.58 nm² by 27.5 Å, with a dipole correction. Its k-mesh is 2×2 shifted for structures and 2×2 shifted for energies, which are extrapolated from a Gaussian smearing of 0.2 eV. Each energy had a search for lower electronic states. rev-vdW-DF2's also tested for a magnet, and the other methods have spin only where it found one. In a bond or a structure the slab's atoms are marked (s) and the layer's (l), and z is from the slab's highest atom under the layer alone. Atoms count as bonded within 1.22 times the sum of their covalent radii plus 0.1 Å, and hollows of different stacking aren't told apart. Wavenumbers are with the slab held still, so by the reduced mass the stretch of a bond to one of its atoms is too low, by up to about half where that atom is much the lighter. The layer is held still too, so the stretch of a heavy atom's bond to one of its light atoms can be several times too low. The layer serves as the surface. Its atoms stay near their places in the lowest arrangement found in which all touch the slab, and none of the slab's moves by over about 1.8 Å. Each energy is taken against that layer alone. Whatever the equation names is added to the whole layer. Whether such a layer would form, or last at a process's temperature, isn't tested here. Each reactant and product is at its lowest found, in a cell of its own with the whole layer. But SiH4* was sought by landing the free molecule, so a lower form may lie behind a barrier. A path may pass through such a form, and the values still count from the given one.", "the_layer_alone_in_rev-vdW-DF2": {"copies_by_their_bonds": {"Pt to 1 Si": 14, "Pt to 1 Pt and 2 Si": 4, "Pt to 2 Pt and 1 Si": 4, "Pt to 1 Pt and 1 Si": 4, "Pt to 3 Pt and 2 Si": 2}, "contacts_of_bonding_length_between_copies": {"Pt–Pt": 84}, "it_rebuilds_the_face": "It moves atoms of the slab by up to about 1.1 Å."}, "search": "The learned potential PET-MAD began 18 scans and 40 guesses with the bonds half made, and refined the lowest. DFT tried 2 of its lowest paths, and a lower one may exist. Moves between sites are taken to be faster than the step.", "known_errors": ["Against 15 barriers of small molecules on Ru, Rh, Ir and NiAl, derived from measurements (three are those of functionals that match molecular beams, one of them RPBE), the mean absolute error was 0.41 eV (46% of the mean size) in rev-vdW-DF2, 0.50 (55%) in r²SCAN+rVV10, 0.35 (39%) in optB88-vdW and 0.16 (18%) in RPBE. On average rev-vdW-DF2 put the 7 from the gas 0.56 eV (77%) too low, the 5 splittings on the surface 0.29 eV (31%) too low and the 3 recombinations 0.28 eV (22%) too high. In rev-vdW-DF2, 29 differences between them of over 0.2 eV (0.87 on average) were 58% off, and 86% had the right sign. So rev-vdW-DF2 missed our pass mark (0.2 eV and 25%, with differences under 50% off and 85% right in sign). RPBE met it. Trends between faces are barely tested. No measured case had a halogen, a precursor or a large ligand, or was on Mo or a silicide.", "That check is of clean faces. Among spectators only two values were checked, water's binding among O on Ru and CO's barrier to burning among O on Rh (with 0.44 of a layer, against the measured 0.5), and the mean absolute error was 0.18 eV (20% of the mean size) in rev-vdW-DF2, 0.33 (37%) in r²SCAN+rVV10, 0.18 (21%) in optB88-vdW and 0.27 (30%) in RPBE. These are too few for a pass.", "A lower arrangement may exist. A fragment that is no step's reactant has seldom had such a start.", "Of 161 random states and tops on covered faces, a search twice as long from another seed found one lower by over 0.1 eV for 29 (18%), by 1.12 eV at most, and only a higher one for 25. It found one for 1 of the 2 that had none.", "In 14 random cases with no spin in the narrower cells, VASP's r²SCAN+rVV10 gave the saddles' heights over their two ends within 0.008 eV of this program's on average (1.0% of their mean size), and 0.04 eV at worst."], "outcome": "The top is a saddle that was converged on DFT's forces, with a negative curvature along its mode. DFT relaxations from its two sides gave the structures before and after it. Those could stop at 0.05 eV/Å, so either may be a shelf and no true minimum.", "top_above_the_reactants_eV": {"covered": {"rev-vdW-DF2": 0.08, "r²SCAN+rVV10": 0.05, "optB88-vdW": 0.11, "RPBE": 0.14, "range": "0.09 eV, of values near zero (0.06 eV without RPBE)"}, "clean": {"rev-vdW-DF2": 0.4, "r²SCAN+rVV10": 0.3, "optB88-vdW": 0.49, "RPBE": 0.53}}, "top_above_the_free_molecule_eV": {"covered": {"rev-vdW-DF2": -0.18, "r²SCAN+rVV10": -0.29, "optB88-vdW": -0.2, "RPBE": 0.33, "range": "0.62 eV, 248% of their mean size (0.11 eV without RPBE)", "signs": "differ, but only by RPBE's"}, "clean": {"rev-vdW-DF2": 0.18, "r²SCAN+rVV10": 0.06, "optB88-vdW": 0.21, "RPBE": 0.65}}, "top_above_the_products_eV": {"covered": {"rev-vdW-DF2": 1.94, "r²SCAN+rVV10": 2.07, "optB88-vdW": 1.83, "RPBE": 1.82, "range": "0.25 eV, 13% of their mean size (0.24 eV without RPBE)"}, "clean": {"rev-vdW-DF2": 1.72, "r²SCAN+rVV10": 1.92, "optB88-vdW": 1.75, "RPBE": 1.84}}, "reaction_energy_eV": {"covered": {"rev-vdW-DF2": -1.86, "r²SCAN+rVV10": -2.02, "optB88-vdW": -1.71, "RPBE": -1.68, "range": "0.34 eV, 19% of their mean size (0.31 eV without RPBE)", "signs": "agree"}, "clean": {"rev-vdW-DF2": -1.32, "r²SCAN+rVV10": -1.63, "optB88-vdW": -1.26, "RPBE": -1.31}}, "rise_of_the_top_from_the_clean_face_eV": {"rev-vdW-DF2": -0.36, "r²SCAN+rVV10": -0.36, "optB88-vdW": -0.41, "RPBE": -0.32, "range": "0.09 eV, 25% of their mean size (0.05 eV without RPBE)", "signs": "agree"}, "rates": {"about": "By transition-state theory, at kT/h over the highest in free energy of the top and the two sides, with no tunnelling, diffusion or count of equivalent paths. Where two fragments meet, a constant is per site, and is to be multiplied by both coverages. The adsorbate's atoms vibrate harmonically on a rigid slab, with imaginary modes and those under 50 cm⁻¹ raised to that, which understates the entropy of what is loosely bound. They leave out the layer's own vibrations and the entropy of its arrangements.", "°C": [200, 300, 400], "forward": {"rev-vdW-DF2_zero_point_change_to_the_top_eV": -0.01, "rev-vdW-DF2_prefactor_over_the_top_at_300_°C_per_s": "6.7e+11", "log10_rate_constant_per_s": {"rev-vdW-DF2": [11.1, 11.2, 11.3], "r²SCAN+rVV10": [11.4, 11.5, 11.5], "optB88-vdW": [10.7, 10.9, 11.0], "RPBE": [10.5, 10.7, 10.8], "range": [0.9, 0.8, 0.7], "range_without_RPBE": [0.7, 0.6, 0.5]}}, "backward": {"rev-vdW-DF2_zero_point_change_to_the_top_eV": 0.06, "rev-vdW-DF2_prefactor_over_the_top_at_300_°C_per_s": "6.4e+13", "log10_rate_constant_per_s": {"rev-vdW-DF2": [-7.6, -3.8, -1.2], "r²SCAN+rVV10": [-9.0, -5.0, -2.2], "optB88-vdW": [-6.4, -2.8, -0.3], "RPBE": [-6.3, -2.7, -0.2], "range": [2.7, 2.3, 2.0], "range_without_RPBE": [2.6, 2.2, 1.9]}}, "from_the_gas": {"about": "Of an ideal gas that is trapped at every collision, and then either leaves or takes this step, on 15 sites a nm².", "collisions_per_site_and_s_at_10_Pa": [14000.0, 13000.0, 12000.0], "log10_chance_per_collision": {"rev-vdW-DF2": [-0.6, -0.7, -0.8], "r²SCAN+rVV10": [-0.1, -0.2, -0.3], "optB88-vdW": [-0.4, -0.6, -0.7], "RPBE": [-5.9, -5.1, -4.6], "range": [5.8, 4.9, 4.3], "range_without_RPBE": [0.5, 0.5, 0.5]}}}, "in_rev-vdW-DF2": {"apart": {"SiH4*": "no bond to the slab", "H*": "H to 2 Pt", "SiH3*": "Si to 2 Pt; H to 1 Pt (×2)"}, "along_the_path": {"before": {"eV_against_the_top_on_the_structures_mesh": -0.07, "parting_Si1–H2_Å": 1.53, "bonded": "no bond to the slab"}, "top": {"eV_against_the_top_on_the_structures_mesh": 0.0, "parting_Si1–H2_Å": 1.66, "bonded": "Si to 1 Pt; H to 1 Pt"}, "after": {"eV_against_the_top_on_the_structures_mesh": -0.84, "parting_Si1–H2_Å": 3.79, "bonded": "Si to 3 Pt; H to 2 Pt; H to 1 Pt"}}, "at_the_top": {"bonds_to_the_slab_Å": {"Si1–Pt(l)": [2.63], "H2–Pt(l)": [1.74]}, "own_bonds_Å": {"Si1–H2": 1.66, "Si1–H3": 1.5, "Si1–H4": 1.49, "Si1–H5": 1.49}, "bader_charge_e": 0.18, "bader_charges_e": {"Si1": 2.5, "H2": -0.42, "H3": -0.63, "H4": -0.63, "H5": -0.64}, "work_function_eV": {"the_layer_alone": 5.58, "with_it": 5.34}, "wavenumbers_cm-1": "38 45 76 99 298 448 608 829 874 922 1205 1511 2124 2177 2196", "structure_Å": "Si1 0.00 0.00 4.25; H2 -1.17 -0.74 3.33; H3 -0.74 -0.42 5.49; H4 0.08 1.48 4.23; H5 1.33 -0.66 4.25; Pt(l) -0.63 -0.35 1.72"}}, "notes": ["SiH4* is taken as it lands from the gas, with no full bond from its Si to the slab. A form with one may be much lower, and may be the one in which it lands on another face.", "The two faces' tops are bound in unlike ways, so their difference includes a change of path.", "In RPBE the reactant lies above the free molecule at this structure, so barriers and rates from that state mean little there."], "doubts": ["Some of these results are doubtful; see the notes after them."], "notes_on_the_results": {"doubts": ["In rev-vdW-DF2 3 of 5 starts of SiH4* didn't stay as they were. The lowest of those became SiH* + 3 H*, 2.78 eV below the given state, which may be short-lived.", "On PET-MAD 29 of 32 starts of SiH4* broke up, so it may split as it lands. Its state is only the lowest that stayed whole.", "SiH3* is 0.52 eV higher in rev-vdW-DF2 in the lowest pose found with no bond past the usual limit.", "On a rigid slab the saddle has no imaginary mode, so its lowest one is left out of the rates."]}, "run_times": ["a search for a fragment's layers with the learned potential PET-MAD (128 atoms): 9,086 s on 16 vCPUs (AMD EPYC).", "anneals by molecular dynamics, and relaxations with a learned potential, and not DFT (124 atoms): 121 s on one shared H100.", "relaxations with a learned potential, and not DFT (124 atoms): 1 s on one shared H100.", "rev-vdW-DF2 relaxation of a slab in our DFT code, 5 runs (124 atoms): 186 to 484 s each on 16 vCPUs (AMD EPYC, Intel Xeon).", "rev-vdW-DF2 single point on a slab in our DFT code, with a search for lower electronic states, 4 runs (124 to 129 atoms): 82 to 1,051 s each on 16 vCPUs (AMD EPYC, Intel Xeon).", "a search for a fragment's poses with the learned potential PET-MAD (129 atoms): 546 s on 16 vCPUs (AMD EPYC).", "a search for a step's saddles with the learned potential PET-MAD (129 atoms): 2,002 s on 16 vCPUs (AMD EPYC).", "rev-vdW-DF2 search for a saddle and its ends in our DFT code, with the learned potential PET-MAD choosing the steps (129 atoms): 3,058 s on 16 vCPUs (AMD EPYC).", "r²SCAN+rVV10 single point on a slab in our DFT code, with a search for lower electronic states, 2 runs (124 to 129 atoms): 325 to 641 s each on 16 vCPUs (Intel Xeon).", "optB88-vdW single point on a slab in our DFT code, with a search for lower electronic states, 2 runs (124 to 129 atoms): 87 to 150 s each on 16 vCPUs (Intel Xeon).", "RPBE single point on a slab in our DFT code, with a search for lower electronic states, 2 runs (124 to 129 atoms): 66 to 83 s each on 16 vCPUs (Intel Xeon).", "rev-vdW-DF2 force constants of an adsorbate by finite differences in our DFT code (129 atoms): 1,221 s on 16 vCPUs (Intel Xeon)."]}